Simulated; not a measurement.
{"formula": "Na3MoO3N", "space_group": "Pmn2_1", "property": "effective masses", "method": {"name": "r²SCAN without spin–orbit coupling or phonons, as the bare bands' conductivity masses, averaged over each edge's carriers at 300 K", "program": "The DFT code and BoltzTraP2 26.3.1", "known_error": "We have no test on bands as narrow as its holes', whose masses depend strongly on the functional, and whose real carriers often hop as small polarons, while in our tests the electrons' masses of 12 semiconductors were 8% off HSE06's."}, "notes": ["A carrier's mass is the harmonic mean over directions.", "The distance to the next band is the least at one k-point, among the states within 0.1 eV of the edge.", "Coordinates of k are in the reciprocal axes of the conventional cell.", "The remaining notes are on the crystal's structure and ground state.", "In a wide-gap oxide of Ti, V, Nb, Ta, Mo or W, the gap in r²SCAN is typically 0 to 15% below the measured edge of absorption, by our tests."], "structure": {"cell": {"a": 7.281, "b": 6.204, "c": 5.554}, "sites": [["Na", "2a", 0, 0.1697, 0], ["Na", "4b", 0.2433, 0.329, 0.4977], ["Mo", "2a", 0, 0.8282, 0.4869], ["O", "2a", 0, 0.1101, 0.585], ["O", "4b", 0.208, 0.6875, 0.5868], ["N", "2a", 0, 0.8251, 0.1758]], "relaxed_in": "r²SCAN", "starting_structure": "a measured one from the Crystallography Open Database"}, "values": {"electron_mass_mₑ": 2.5, "electron_masses_by_direction_mₑ": {"along b": 2.4, "along a": 2.5, "along c": 2.5}, "electron_density_of_states_mass_mₑ": 2.7, "effective_density_of_conduction_states_at_300_K_per_cm3": 1.1e+20, "conduction_bottom_at": "Γ", "distance_to_the_next_conduction_band_eV": 0.0, "hole_mass_mₑ": 9.8, "hole_masses_by_direction_mₑ": {"along c": 5.8, "along a": 12, "along b": 21}, "hole_density_of_states_mass_mₑ": 15, "effective_density_of_valence_states_at_300_K_per_cm3": 1.5e+21, "valence_top_at": "near k = (0, 0.5, 0.3)", "distance_to_the_next_valence_band_eV": 0.0}, "ground_state": {"method": "r²SCAN", "program": "dft", "energy_above_hull_meV_per_atom": 0, "magnetic_order": "none"}, "run_times": {"this_property": ["r²SCAN single point with band energies, 2 runs (16 atoms, 36 k-points): 10 s (bands at 1 k-point) and 16 s (bands at 45 k-points) on 4 vCPUs (AMD EPYC).", "r²SCAN single point with band energies, 4 runs (16 atoms, 36 k-points): from 11 s (bands at 218 k-points) to 28 s (bands at 320 k-points) on 16 vCPUs (AMD EPYC), summing to 78 s.", "BoltzTraP2, band interpolation and Boltzmann transport (16 atoms, 9 bands, 497 irreducible k-points): 5 s on 4 vCPUs (AMD EPYC).", "Together these used 23 vCPU-minutes."]}}